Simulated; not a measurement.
{"formula": "Y3AlN", "space_group": "Pm-3m", "property": "surface energy and work function", "of": {"face": "(1 1 1)", "termination": "half a plane of N, with Y3Al at 1.38 Å beneath it as cut"}, "method": {"name": "r²SCAN on a slab", "program": "dft", "known_error": "In our r²SCAN tests, work functions were 0.2 eV too low on average and up to 0.7 (37 faces of 16 crystals), and five elements' mean surface energies within 21% of measurement; compounds' are untested."}, "notes": ["The surface stress is rough: in our test on one face of a metal, it went from 0.8 to 1.9 N/m with the mesh and the thickness.", "The cut leaves half of one plane on each side, and a face that ends in a whole plane can have very different values.", "The cut breaks 15.2 Y–Al (3.37 Å), 15.2 Y–Y (3.37 Å) and 7.6 Y–N (2.38 Å) bonds per nm², for the two new faces together.", "The slab is bare and stoichiometric. A learned potential (PET-OMat) chose its cut and starting positions, from which r²SCAN relaxed it. A reconstruction may have been missed, and no other thickness was tried."], "values": {"surface_energy_J_per_m2": 1.56, "work_function_eV": 3.91, "tensile_surface_stress_averaged_over_directions_N_per_m": 0.3, "outer_atoms_move_out_from_slab_middle_A": {"N": -0.41}}, "structure": {"cell": {"a": 4.769}, "sites": [["Y", "3c", 0, 0.5, 0.5], ["Al", "1a", 0, 0, 0], ["N", "1b", 0.5, 0.5, 0.5]], "relaxed_in": "r²SCAN", "starting_structure": "a calculated one, made by putting other elements into a structure from the Materials Project or the Crystallography Open Database and relaxing it with the learned potential PET-OMat", "slab": {"atoms": 60, "thickness_A": 16.5, "surface_cell": {"a": 6.74, "b": 11.68, "gamma": 90.0}}}, "ground_state": {"method": "r²SCAN", "program": "dft", "energy_above_hull_meV_per_atom": 0, "magnetic_order": "none"}, "notes_on_the_results": {"notes": ["Another cut of this face gives 1.59 J/m², as the mean of its two sides."]}, "run_times": {"this_property": ["The learned potential PET-OMat, first guess at the structure, which DFT may not use (5 atoms): 8 s on 4 vCPUs (Intel Xeon).", "The learned potential PET-OMat, screening and relaxations of candidate slabs, 3 runs (at most 112 atoms): from 33 s (1 face) to 1.9 min (7 faces) on 16 vCPUs (AMD EPYC), summing to 3.1 min.", "r²SCAN relaxation in a fixed cell, 2 runs (cell with vacuum): 1.7 min (25 atoms, 48 k-points, 5 steps) and 1.8 min (15 atoms, 64 k-points, 4 steps) on 4 vCPUs.", "r²SCAN relaxation in a fixed cell, 2 runs (cell with vacuum, 5 steps): 19 s (30 atoms, 36 k-points) and 2.3 min (60 atoms, 24 k-points) on 16 vCPUs.", "r²SCAN single point, 5 runs: from 9 s (5 atoms, 2,016 k-points) to 3.8 min (25 atoms, 108 k-points, cell with vacuum) on 4 vCPUs, summing to 6.5 min.", "r²SCAN single point, 3 runs: from 16 s (30 atoms, 81 k-points, cell with vacuum) to 50 s (10 atoms, 1,080 k-points) on 16 vCPUs, summing to 1.7 min.", "Together these used 2.7 vCPU-hours.", "These runs were for 4 cuts of its faces together."]}}